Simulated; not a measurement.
{"series": "The extrinsic stacking fault on (1 1 1) in diamond-cubic crystals", "what_changes": "the crystal", "about": "These values are gathered from the members' own records, and the series may have further members that aren't given here. A pair of members is compared in the methods that have both. The methods disagree on it if two put it in opposite orders, each by more than any stated margin, and it's otherwise too close to tell if one is within that margin. Signs are counted likewise. A percentage is null where the mean size is within the margin. Agreement between methods doesn't show that they're right.", "quantities": [{"quantity": "the fault's energy, in mJ/m²", "methods_and_checks": ["r²SCAN relaxed a member in the DFT code, with plane waves and PAW, and any other functional is a single point on that structure, scaled to its own volume but for HSE06 and TASK. Against measured intrinsic, I2 and single Shockley faults in 20 semiconductors, the median error was 10% (6 mJ/m²) in r²SCAN, 11% in HSE06, 18% in PBEsol and 29% in LDA. r²SCAN missed by a factor of 1.7 to 4.6 in ZnO, where it was low, and in GaN, InN, BeO, ZnS and ZnSe, where it was high. Other stackings' energies weren't checked."], "members": [{"member": "C", "r2SCAN": 251.0, "HSE06": 273.0, "PBEsol": 203.0, "LDA": 222.0}, {"member": "Si", "r2SCAN": 41.8, "HSE06": 41.5, "PBEsol": 19.4, "LDA": 20.2}, {"member": "Ge", "r2SCAN": 72.7, "HSE06": 64.5, "PBEsol": 65.0, "LDA": 66.2}], "agreement": {"margin": 2.0, "all methods": {"on_each_member's_sign": {"agree": 3, "disagree": 0}, "on_each_pair's_order": {"agree": 3, "disagree": 0}}, "HSE06 against r2SCAN": {"on_each_member's_sign": {"agree": 3, "disagree": 0}, "on_each_pair's_order": {"agree": 3, "disagree": 0}, "mean_difference": 4.5, "mean_absolute_difference_as_percent_of_the_mean_size": 8.3, "mean_absolute_difference_in_changes_between_members_as_percent_of_their_mean_size": 14.4}, "PBEsol against r2SCAN": {"on_each_member's_sign": {"agree": 3, "disagree": 0}, "on_each_pair's_order": {"agree": 3, "disagree": 0}, "mean_difference": -26.0, "mean_absolute_difference_as_percent_of_the_mean_size": 21.4, "mean_absolute_difference_in_changes_between_members_as_percent_of_their_mean_size": 19.3}, "LDA against r2SCAN": {"on_each_member's_sign": {"agree": 3, "disagree": 0}, "on_each_pair's_order": {"agree": 3, "disagree": 0}, "mean_difference": -19.0, "mean_absolute_difference_as_percent_of_the_mean_size": 15.6, "mean_absolute_difference_in_changes_between_members_as_percent_of_their_mean_size": 10.8}}}, {"quantity": "the narrowing of the gap in the repeated cell, in eV", "methods_and_checks": ["Repeating the fault confines an edge that it doesn't bind, which lessens a narrowing or makes it negative. A lone fault has no such part. r²SCAN relaxed a member in the DFT code, with plane waves and PAW, and any other functional is a single point on that structure, scaled to its own volume but for HSE06 and TASK. Against 12 measured falls of an exciton's energy at stacking faults, HSE06's narrowing had a median error of 23% (0.03 eV). It was within 15% for six of seven faults in 4H-SiC and 78% too large for the (4,1) fault, and 31 to 52% too small in GaN, ZnO and GaAs. Other boundaries' levels weren't checked. Cells half as long again moved five narrowings by 0.02 eV (14%) on average, and more than doubled 3C-SiC's, which is polar."], "members": [{"member": "C", "HSE06": 0.001, "r2SCAN": 0.002, "TASK": 0.001}, {"member": "Si", "HSE06": 0.022, "r2SCAN": 0.021, "TASK": 0.014}, {"member": "Ge", "HSE06": 0.104, "r2SCAN": 0.026, "TASK": 0.086}], "agreement": {"margin": 0.01, "all methods": {"on_each_member's_sign": {"agree": 2, "disagree": 0, "too_close_to_tell": 1}, "on_each_pair's_order": {"agree": 2, "disagree": 0, "too_close_to_tell": 1}}, "r2SCAN against HSE06": {"on_each_member's_sign": {"agree": 2, "disagree": 0, "too_close_to_tell": 1}, "on_each_pair's_order": {"agree": 2, "disagree": 0, "too_close_to_tell": 1}, "mean_difference": -0.026, "mean_absolute_difference_as_percent_of_the_mean_size": 63.0, "mean_absolute_difference_in_changes_between_members_as_percent_of_their_mean_size": 76.7}, "TASK against HSE06": {"on_each_member's_sign": {"agree": 2, "disagree": 0, "too_close_to_tell": 1}, "on_each_pair's_order": {"agree": 3, "disagree": 0}, "mean_difference": -0.00867, "mean_absolute_difference_as_percent_of_the_mean_size": 20.5, "mean_absolute_difference_in_changes_between_members_as_percent_of_their_mean_size": 17.5}}}]}